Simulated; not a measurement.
{"step": "SiCl3N(CH3)2* → SiCl2N(CH3)2* + Cl*", "face": "NiSi(010)", "about": "Part of a network of reactions for the thermal atomic layer deposition of NiSi on itself. The slab was cut from the crystal at rev-vdW-DF2's lattice (a = 5.156, b = 3.364, c = 5.600 Å), and is 6.7 Å thick, with its lowest 40% of atoms held and Ni and Si outermost. In rev-vdW-DF2 its surface energy is 16% above that of the lowest face that was tried, (111), at chemical potentials midway between those of the film's equilibria with its two neighbouring solids. In rev-vdW-DF2's tests of this slab with Cl, CO and an adatom, a finer k-mesh than the energies' moved an energy of adsorption by up to 0.01 eV (0.9%), a wider cell (where the site was the same) by 0.05 eV (3.9%), and more held layers by 0.03 eV (2.3%), where the percentages are of those energies' mean size. Large adsorbates in the wide cell also shift the top atoms sideways, by up to 0.5 Å, which those tests don't cover. ", "method": "Plane-wave PAW DFT in our DFT code. rev-vdW-DF2 made the structures and vibrations, from starts that learned potentials proposed, and r²SCAN+rVV10, optB88-vdW and RPBE are single points on those structures. optB88-vdW is close kin to rev-vdW-DF2, so their agreement shows little, and RPBE has no dispersion, so it binds large fragments too weakly. A star marks what is adsorbed. Each fragment is alone in its cell on a clean face, where a film that grows is crowded and rough. Energies are electronic, with no zero-point energy unless they say so. The slab is Ni40Si40, with its lowest 32 atoms held, in a cell of 1.16 nm² by 25 Å, with a dipole correction. Its k-mesh is 2×2 shifted for structures and 3×3 shifted for energies, which are extrapolated from a Gaussian smearing of 0.2 eV. Each energy had a search for lower electronic states. rev-vdW-DF2's also tested for a magnet, and the other methods have spin only where it found one. Wavenumbers are with the slab held still, so by the reduced mass the stretch of a bond to one of its atoms is too low, by up to about half where that atom is much the lighter. Reactants and products are each at their lowest found, and apart, from runs that aren't among those timed here. For a metal complex that any cycle doses, a whole silane, H2, O2, O3 and N2O, that is only among the forms in which it lands from the gas. Free molecules and solids were relaxed in rev-vdW-DF2 too, in cells and meshes of their own, and each method has one cutoff for them and the slab. Atoms count as bonded within 1.22 times the sum of their covalent radii plus 0.1 Å, and hollows of different stacking aren't told apart.", "search": "The learned potential PET-MAD began 18 scans and 40 guesses with the bonds half made, and refined the lowest, which it also tried at 24 other places. Another learned potential climbed from 32 copies of the lowest tops. DFT tried 1 of the lowest paths, and a lower one may exist. Moves between sites and conformers are taken to be faster than the step. One calculator jumped between all these structures, which is the likely cause of any warning on its trajectory's energy.", "known_errors": ["Against 15 barriers of small molecules on Ru, Rh, Ir and NiAl, derived from measurements (three are those of functionals that match molecular beams, one of them RPBE), the mean absolute error was 0.41 eV (46% of the mean size) in rev-vdW-DF2, 0.50 (55%) in r²SCAN+rVV10, 0.35 (39%) in optB88-vdW and 0.16 (18%) in RPBE. On average rev-vdW-DF2 put the 7 from the gas 0.56 eV (77%) too low, the 5 splittings on the surface 0.29 eV (31%) too low and the 3 recombinations 0.28 eV (22%) too high. In rev-vdW-DF2, 29 differences between them of over 0.2 eV (0.87 on average) were 58% off, and 86% had the right sign. So rev-vdW-DF2 missed our pass mark (0.2 eV and 25%, with differences under 50% off and 85% right in sign). RPBE met it. Trends between faces are barely tested. No measured case had a halogen, a precursor or a large ligand, or was on Mo or a silicide.", "A random 162 steps were searched again on PET-MAD alone, about three times as hard and from another seed. In rev-vdW-DF2 its top was over 0.1 eV lower (about 14% of a typical barrier) in 24, and that much higher in 11. Only 10 of the lower ones were converged saddles that lead to the products, and those were at most 0.5 eV lower.", "As a test of the program alone, VASP made r²SCAN+rVV10 single points on the same structures for 1099 steps of smaller fragments without spin. Its barriers differed from our DFT code's by a mean 0.004 eV (0.6% of their mean size), and by at most 0.03."], "outcome": "The top is a saddle that was converged on DFT's forces, with a negative curvature along its mode. DFT relaxations from its two sides gave the structures before and after it. Those could stop at 0.05 eV/Å, so either may be a shelf and no true minimum.", "top_above_the_reactants_eV": {"rev-vdW-DF2": 0.16, "r²SCAN+rVV10": 0.07, "optB88-vdW": 0.29, "RPBE": 0.72, "range": "0.65 eV, 210% of their mean size (0.22 eV without RPBE)"}, "top_above_the_free_molecule_eV": {"rev-vdW-DF2": -0.51, "r²SCAN+rVV10": -0.7, "optB88-vdW": -0.51, "RPBE": 1.2, "range": "1.90 eV, 260% of their mean size (0.19 eV without RPBE)", "signs": "differ, but only by RPBE's"}, "reaction_energy_eV": {"rev-vdW-DF2": -1.43, "r²SCAN+rVV10": -1.63, "optB88-vdW": -1.31, "RPBE": -1.0, "range": "0.63 eV, 47% of their mean size (0.32 eV without RPBE)", "signs": "agree"}, "rates": {"about": "By transition-state theory, at kT/h over the highest in free energy of the top and the two sides, with no tunnelling, diffusion or count of equivalent paths. Where two fragments meet, a constant is per site, and is to be multiplied by both coverages. The adsorbate's atoms vibrate harmonically on a rigid slab, with imaginary modes and those under 50 cm⁻¹ raised to that, which understates the entropy of what is loosely bound.", "°C": [200, 300, 400], "forward": {"rev-vdW-DF2_zero_point_change_to_the_top_eV": -0.01, "rev-vdW-DF2_prefactor_over_the_top_at_300_°C_per_s": "1.3e+11", "log10_rate_constant_per_s": {"rev-vdW-DF2": [9.5, 9.8, 10.0], "r²SCAN+rVV10": [10.4, 10.5, 10.6], "optB88-vdW": [8.0, 8.6, 8.9], "RPBE": [3.5, 4.8, 5.8], "range": [6.9, 5.7, 4.8], "range_without_RPBE": [2.4, 1.9, 1.7]}}, "backward": {"rev-vdW-DF2_zero_point_change_to_the_top_eV": -0.01, "rev-vdW-DF2_prefactor_over_the_top_at_300_°C_per_s": "2.3e+12", "log10_rate_constant_per_s": {"rev-vdW-DF2": [-4.5, -1.5, 0.5], "r²SCAN+rVV10": [-5.7, -2.6, -0.3], "optB88-vdW": [-4.6, -1.7, 0.4], "RPBE": [-5.8, -2.6, -0.4], "range": [1.3, 1.1, 0.9], "range_without_RPBE": [1.2, 1.1, 0.8]}}, "from_the_gas": {"about": "Of an ideal gas that is trapped at every collision, and then either leaves or takes this step, on 15 sites a nm².", "collisions_per_site_and_s_at_10_Pa": [6000.0, 5500.0, 5100.0], "log10_chance_per_collision": {"rev-vdW-DF2": [-1.4, -2.2, -2.7], "r²SCAN+rVV10": [-0.1, -0.6, -1.3], "optB88-vdW": [-1.4, -2.2, -2.7], "RPBE": [-19.6, -17.2, -15.5], "range": [19.5, 16.6, 14.2], "range_without_RPBE": [1.3, 1.6, 1.4]}}}, "in_rev-vdW-DF2": {"apart": {"SiCl3N(CH3)2*": "no bond to the slab", "SiCl2N(CH3)2*": "N to 1 Si; Si to 1 Ni and 1 Si", "Cl*": "Cl to 1 Si"}, "along_the_path": {"before": {"eV_against_the_top_on_the_structures_mesh": -0.16, "parting_Si10–Cl11_Å": 2.03, "bonded": "N to 1 Si"}, "top": {"eV_against_the_top_on_the_structures_mesh": 0.0, "parting_Si10–Cl11_Å": 2.09, "bonded": "N to 1 Si; Si to 1 Ni and 1 Si; Cl to 1 Ni"}, "after": {"eV_against_the_top_on_the_structures_mesh": -1.54, "parting_Si10–Cl11_Å": 4.4, "bonded": "N to 1 Si; Si to 1 Ni and 1 Si; Cl to 1 Si"}}, "at_the_top": {"bonds_to_the_slab_Å": {"N5–Si(s)": [2.02], "Si10–Ni(s)": [2.72], "Si10–Si(s)": [2.88], "Cl11–Ni(s)": [2.53]}, "own_bonds_Å": {"C1–N5": 1.5, "N5–C6": 1.5, "N5–Si10": 1.85, "Si10–Cl11": 2.09, "Si10–Cl12": 2.07, "Si10–Cl13": 2.11}, "bader_charge_e": -0.3, "bader_charges_e": {"C1": 0.24, "N5": -1.51, "C6": 0.25, "Si10": 2.64, "Cl11": -0.71, "Cl12": -0.72, "Cl13": -0.72}, "work_function_eV": {"clean": 5.01, "with_it": 4.45}, "d_band_centre_of_the_bonded_atoms_when_clean_eV": -1.77, "largest_move_of_a_slab_atom_Å": 0.26, "wavenumbers_cm-1": "53i 44 60 73 86 90 123 125 201 209 219 236 261 269 294 299 405 440 502 555 591 846 969 1060 1081 1135 1190 1368 1393 1403 1416 1423 1435 2885 2912 2986 2991 3016 3037", "structure_Å": "C1 0.00 0.00 2.51; H2 -0.04 -0.02 3.61; H3 -0.91 -0.44 2.08; H4 0.87 -0.58 2.16; N5 0.16 1.42 2.04; C6 1.47 1.92 2.56; H7 2.28 1.39 2.02; H8 1.55 1.74 3.64; H9 1.57 3.00 2.35; Si10 -1.28 2.42 2.63; Cl11 -0.97 4.46 2.34; Cl12 -3.14 1.49 2.68; Cl13 -0.91 2.37 4.71; Si(s) -0.18 1.69 0.08; Ni(s) -1.67 3.43 0.14"}}, "notes": ["SiCl3N(CH3)2* is taken as it lands from the gas, with no full bond from its Si to the slab. A form with one may be much lower, and may be the one in which it lands on another face.", "In RPBE the reactant lies above the free molecule at this structure, so that method's rates here mean little."], "run_times": ["a search for a fragment's poses with the learned potential PET-MAD (93 atoms): 814 s on 16 vCPUs (Intel Xeon).", "a search for a step's saddles with the learned potential PET-MAD (93 atoms): 2,073 s on 16 vCPUs (AMD EPYC).", "rev-vdW-DF2 search for a saddle and its ends in our DFT code, with the learned potential PET-MAD choosing the steps (93 atoms): 774 s on 16 vCPUs (Intel Xeon).", "rev-vdW-DF2 relaxation of a slab in our DFT code (80 atoms): 40 s on 16 vCPUs (Intel Xeon).", "rev-vdW-DF2 single point on a slab in our DFT code, with a search for lower electronic states, 3 runs (80 to 93 atoms): 38 to 545 s each on 16 vCPUs (AMD EPYC, Intel Xeon).", "r²SCAN+rVV10 single point on a slab in our DFT code, with a search for lower electronic states, 2 runs (80 to 93 atoms): 175 to 477 s each on 16 vCPUs (AMD EPYC, Intel Xeon).", "optB88-vdW single point on a slab in our DFT code, with a search for lower electronic states, 2 runs (80 to 93 atoms): 35 to 64 s each on 16 vCPUs (AMD EPYC).", "RPBE single point on a slab in our DFT code, with a search for lower electronic states, 2 runs (80 to 93 atoms): 28 to 115 s each on 16 vCPUs (AMD EPYC, Intel Xeon).", "searches for saddles and their ends with a learned potential, and not DFT (93 atoms): 19 s on one shared H100.", "rev-vdW-DF2 force constants of an adsorbate by finite differences in our DFT code, 3 runs (93 atoms): 415 to 766 s each on 16 vCPUs (AMD EPYC, Intel Xeon)."]}